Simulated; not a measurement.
{"formula": "La2IrPdGe4", "space_group": "Amm2", "property": "electric field gradients and quadrupole couplings", "method": {"name": "r²SCAN", "program": "our DFT code", "known_error": "These runs use's own PAW data, which differ from the ground state's."}, "notes": ["The gradients are for atoms at rest. Vzz is the tensor's principal value of largest size. A coupling is the size of eQVzz/h, for the isotope's tabulated quadrupole moment Q (Stone, IAEA, INDC(NDS)-0833, 2021). A site's number counts its element's sites in the structure's order.", "Spin–orbit coupling is left out, which can move the gradients at and beside Ir. In our tests it moved some heavy elements' by next to nothing, and Bi's in Bi₂Se₃ by over half."], "structure": {"cell": {"a": 4.412, "b": 4.406, "c": 17.276}, "sites": [["La", "2a", 0, 0, 0], ["La", "2b", 0.5, 0, 0.2179], ["Ir", "2a", 0, 0, 0.7905], ["Pd", "2b", 0.5, 0, 0.431], ["Ge", "2a", 0, 0, 0.3594], ["Ge", "2a", 0, 0, 0.6505], ["Ge", "2b", 0.5, 0, 0.5739], ["Ge", "2b", 0.5, 0, 0.858]], "relaxed_in": "r²SCAN", "starting_structure": "a calculated one from the Open Quantum Materials Database"}, "values": {"sites": {"La1": {"Vzz_1e21_V_per_m2": 1.71, "asymmetry": 0.09, "isotope": "139La", "quadrupole_coupling_size_MHz": 8.49, "highest_NQR_line_MHz": 1.82}, "La2": {"Vzz_1e21_V_per_m2": 5.13, "asymmetry": 0.12, "isotope": "139La", "quadrupole_coupling_size_MHz": 25.5, "highest_NQR_line_MHz": 5.47}, "Ir": {"Vzz_1e21_V_per_m2": 4.23, "asymmetry": 0.69, "Vzz_axis": "along b", "isotope": "191Ir", "quadrupole_coupling_size_MHz": 83.4, "highest_NQR_line_MHz": 44.9}, "Pd": {"Vzz_1e21_V_per_m2": -3.17, "asymmetry": 0.59, "isotope": "105Pd", "quadrupole_coupling_size_MHz": 50.6, "highest_NQR_line_MHz": 14.3}, "Ge1": {"Vzz_1e21_V_per_m2": 8.71, "asymmetry": 0.8, "isotope": "73Ge", "quadrupole_coupling_size_MHz": 41.3, "highest_NQR_line_MHz": 6.52}, "Ge2": {"Vzz_1e21_V_per_m2": 9.49, "asymmetry": 0.51, "isotope": "73Ge", "quadrupole_coupling_size_MHz": 45.0, "highest_NQR_line_MHz": 7.33}, "Ge3": {"Vzz_1e21_V_per_m2": 11.2, "asymmetry": 0.07, "isotope": "73Ge", "quadrupole_coupling_size_MHz": 53.3, "highest_NQR_line_MHz": 8.88}, "Ge4": {"Vzz_1e21_V_per_m2": 10.1, "asymmetry": 0.5, "isotope": "73Ge", "quadrupole_coupling_size_MHz": 48.0, "highest_NQR_line_MHz": 7.84}}}, "ground_state": {"method": "r²SCAN", "program": "our DFT code", "energy_above_hull_meV_per_atom": 2, "magnetic_order": "none"}, "notes_on_the_results": {"notes": ["By Löwdin's projections in our DFT code, Ir's d orbitals hold 8.08 electrons, and dxy + dx²−y² − (dxz + dyz)/2 − dz² is +0.04, with z along the axis of Vzz. These counts move charge from anions to cations, so they compare only between sites with like neighbours, and to about 0.03 electron. A positive imbalance makes Vzz more positive, but uneven p orbitals, which aren't counted, often outweigh it.", "The gradient at Pd is what is left of large parts that cancel. In our repeats of gradients over 0.3 × 10²¹ V/m² that passed our other checks, our DFT code's and VASP's sizes differed by over a quarter at 3 of 36 sites of Pd.", "The gradient at Ir is less sure than the known error says.", "At La1, La2, Pd, Ge1, Ge2, Ge3 and Ge4, a coarser mesh of k-points may change the gradient by up to a quarter, or by 0.04 × 10²¹ V/m² where it is small."]}, "run_times": {"this_property": ["Our DFT code, r²SCAN single point with electric field gradients (8 atoms, 2,560 k-points): 4.7 min on 4 vCPUs (Intel Xeon).", "Our DFT code, r²SCAN single point with electric field gradients on a coarser k-mesh as a check (8 atoms, 1,188 k-points): 75 s on 4 vCPUs (Intel Xeon).", "Our DFT code, r²SCAN single point (8 atoms, 540 k-points): 70 s on 4 vCPUs (AMD EPYC).", "Together these used 28 vCPU-minutes."]}}